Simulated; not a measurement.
{"material": "amorphous SiO₂/largely crystalline HfO₂ with an oxide layer of 50% La and 50% Zr", "family": "dipole layers between amorphous silica and largely crystalline hafnia", "design": {"dopant": "Zr", "codopant": "La", "share": 50}, "added_cations_1e14_per_cm2": {"La": 3.63, "Zr": 3.63}, "method": "Learned potentials made this structure. NEP89 quenched the two films, and PET-MAD relaxed them, and then, with every mass set to 25 u, melted the middle of the stack at 5000 K, held it at 3200 K for 4.5 ps, cooled it to 1400 K in 9 ps and then to 100 K, and relaxed it. r²SCAN at 500 eV (PAW, Γ point, dipole correction) then relaxed it for up to 12 steps, towards 0.12 eV/Å. Atoms tagged 0 stayed where the potentials put them, and those tagged 2 moved as one body. The undoped stacks' and crystalline oxides' values were calculated beforehand in the DFT code, with the same PAW files. A threshold shift is the vacuum step of a blank, which is the same stack with a layer of HfO₂, less this stack's.", "check_against_measurements": "This method missed its check: for six elements, differences between mean shifts were 0.32 V off, where 0.25 was allowed and predicting no change gives 0.44. That supports a large change's direction, and not its size. The other quantities are unchecked. No measured shift was compared for Zr.", "limits": "There is no silicon channel, gate metal or fixed charge, and the layer was put at the interface by hand. The potentials have no explicit long-range electrostatics. PET-MAD's energies favour large dipoles more than r²SCAN's do, so it probably exaggerates differences between layers. The slab's free faces can set its gap. The melt's height is fixed by an assumed volume for each oxide, which the added thickness mostly repeats.", "note": "This is one small glass. Its step scatters from glass to glass by 0.6 to 1.2 V, depending on the layer, so only the mean of many is a prediction. A state's shares are as the DFT code divides it among the atoms, and another division would give other shares.", "zero_of_the_shifts": "The blank only adds HfO₂ to HfO₂, which should shift nothing, yet its vacuum step lies 0.26 ± 0.05 V from that of the stack with no layer, for an unknown cause. So the zero of these shifts is unsure by about that much, and those from the blank were mostly more negative than the measured ones.", "threshold_shift_of_all_cells_V": {"mean": -0.437, "standard_error": 0.067, "cells": 128, "mean_from_the_stack_with_no_layer": -0.173}, "r2SCAN": {"vacuum_step_hafnia_less_silica_eV": -1.33, "slab_gap_eV": 4.156, "highest_filled_state_shares": {"O": 0.94, "Si": 0.0, "Hf": 0.02, "Zr": 0.03, "La": 0.02}, "lowest_empty_state_shares": {"O": 0.39, "Si": 0.0, "Hf": 0.6, "Zr": 0.0, "La": 0.01}, "threshold_shift_V": -0.058, "largest_force_left_eV_per_angstrom": 0.108, "dopants": {"La": {"effective_coordination_number": 5.2, "oxygen_bond_angstrom": 2.433, "share_of_its_oxygens_on_Si": 0.35, "share_of_its_oxygens_on_Hf": 0.6}, "Zr": {"effective_coordination_number": 5.04, "oxygen_bond_angstrom": 2.062, "share_of_its_oxygens_on_Si": 0.26, "share_of_its_oxygens_on_Hf": 0.58}}, "Si_O_Si_bridges": 43, "oxygens_on_one_Si": 10, "O_O_bonds": 0}, "structure_from_the_learned_potentials": {"cell_angstrom": [10.5, 10.5, 29.0], "elements": "O O O Si O O Si Si O O O O O O Si O O Si Si O O O Si O O Si Si Si Si O O O Si Si O O O O O O O O O Si O Si O O O O O O Si Si Si O Si O Si O Si O O Si O Si Si O O O O O O O Hf O O O Hf O O O Hf O O O O Hf Hf Hf O Hf Hf Hf O Hf Hf O Hf O Hf Hf O O O Hf Hf O O O O O Hf O O O Hf O O O Hf Hf O Hf O Hf Hf O O O O O O O O O Hf O O O O O O O O O Zr O O Zr La O O La O La O O O O Zr O O Zr La O", "tags": "0010101110110011100001100000111101010111100011001100110001111111000011002121222112111212221121211121112122122111121222122221211111122211222212121111111111111111111111", "positions_angstrom": [[1.993, 1.491, 8.618], [4.124, 2.274, 7.221], [2.124, 0.02, 11.128], [9.264, 4.665, 5.697], [8.28, 0.305, 10.21], [5.684, 2.677, 5.19], [4.679, 9.648, 9.221], [3.68, 3.809, 10.932], [9.108, 2.732, 13.55], [8.797, 4.752, 7.252], [8.649, 9.949, 15.108], [0.993, 5.626, 9.125], [2.145, 7.383, 7.682], [10.11, 0.345, 8.374], [6.615, 4.865, 10.997], [9.475, 10.354, 12.534], [3.646, 3.567, 9.349], [0.971, 0.713, 7.611], [4.201, 2.12, 5.616], [4.209, 0.537, 5.254], [8.827, 8.846, 5.707], [3.218, 2.369, 11.594], [8.595, 0.816, 8.717], [0.707, 1.694, 6.328], [6.186, 9.282, 5.686], [2.077, 8.446, 6.449], [9.853, 7.606, 6.017], [4.667, 9.713, 6.074], [3.572, 0.8, 11.351], [5.408, 8.522, 12.235], [0.161, 5.892, 11.45], [7.084, 4.548, 9.434], [0.854, 7.152, 8.646], [8.494, 4.253, 13.584], [7.365, 2.613, 7.321], [5.198, 4.14, 11.334], [4.688, 10.034, 7.663], [3.407, 8.771, 9.706], [2.173, 8.074, 12.033], [0.861, 8.324, 9.801], [10.216, 8.19, 13.883], [10.065, 7.369, 7.643], [2.804, 2.816, 5.043], [7.881, 3.848, 8.238], [4.561, 0.541, 10.092], [5.552, 9.938, 13.046], [1.689, 9.894, 7.053], [1.978, 3.761, 7.32], [9.659, 5.366, 13.725], [6.339, 6.442, 10.929], [3.549, 8.567, 5.773], [7.71, 10.076, 7.71], [9.858, 9.752, 14.041], [1.027, 4.882, 10.569], [2.926, 2.761, 8.188], [8.186, 3.61, 5.024], [1.425, 3.113, 5.934], [5.964, 8.768, 9.66], [8.133, 10.112, 11.626], [0.615, 0.186, 14.459], [6.388, 8.023, 11.043], [5.772, 9.732, 14.587], [4.217, 0.298, 12.732], [2.117, 8.904, 10.672], [9.304, 6.249, 5.28], [7.235, 2.443, 5.698], [7.643, 9.903, 6.099], [7.726, 0.898, 5.408], [8.711, 2.485, 9.023], [1.621, 3.341, 14.138], [0.268, 4.088, 5.364], [0.856, 7.983, 5.465], [8.304, 4.802, 23.924], [9.456, 8.244, 20.275], [1.76, 3.049, 23.548], [7.627, 4.484, 12.186], [8.302, 1.302, 23.919], [0.288, 10.05, 22.162], [9.675, 8.299, 22.449], [9.705, 10.022, 18.378], [0.636, 4.59, 16.704], [0.286, 3.051, 22.16], [5.463, 8.195, 18.553], [4.307, 1.354, 20.304], [6.442, 3.426, 18.694], [3.011, 10.057, 21.964], [4.258, 8.295, 20.313], [1.76, 10.05, 23.55], [1.761, 6.548, 23.543], [7.011, 6.55, 23.551], [1.184, 3.352, 19.212], [3.051, 2.955, 19.845], [4.427, 8.302, 22.446], [8.138, 9.956, 19.723], [3.055, 8.302, 23.916], [6.947, 8.812, 15.866], [8.067, 6.698, 19.822], [6.905, 8.384, 20.128], [7.007, 3.049, 23.548], [1.776, 8.487, 20.019], [7.972, 2.863, 19.798], [10.441, 4.715, 18.548], [0.612, 1.301, 23.976], [1.803, 6.364, 14.636], [3.055, 4.799, 23.914], [9.674, 1.3, 22.448], [0.38, 8.293, 18.645], [5.863, 8.304, 23.976], [5.536, 3.049, 22.158], [7.669, 4.202, 15.029], [1.1, 6.143, 19.326], [3.227, 1.653, 15.656], [5.482, 1.583, 18.166], [3.013, 6.552, 21.96], [0.757, 1.792, 16.734], [5.539, 6.552, 22.161], [4.422, 1.299, 22.448], [0.614, 4.803, 23.974], [3.651, 7.051, 18.143], [8.262, 10.05, 21.965], [7.01, 10.05, 23.548], [9.672, 4.8, 22.449], [8.305, 8.3, 23.922], [2.29, 3.464, 15.909], [0.614, 8.297, 23.974], [2.902, 6.633, 19.911], [3.068, 10.102, 19.756], [3.8, 2.735, 18.019], [1.117, 7.655, 16.916], [6.944, 1.06, 19.568], [3.83, 4.819, 20.279], [8.261, 6.55, 21.966], [0.289, 6.549, 22.154], [5.862, 4.8, 23.973], [9.399, 1.286, 20.296], [8.983, 4.775, 20.173], [4.426, 4.8, 22.444], [5.861, 1.299, 23.974], [3.008, 3.046, 21.961], [3.053, 1.302, 23.924], [9.224, 2.907, 18.2], [8.258, 3.054, 21.964], [5.296, 7.665, 16.477], [5.541, 10.051, 22.155], [6.618, 1.56, 16.585], [1.808, 1.169, 20.065], [0.932, 6.846, 12.962], [0.596, 3.364, 10.644], [6.495, 6.342, 18.645], [2.996, 7.166, 16.118], [9.861, 6.442, 15.729], [9.345, 6.621, 18.202], [1.751, 10.141, 18.023], [0.647, 2.123, 12.54], [6.85, 0.218, 12.408], [6.013, 5.217, 16.628], [3.01, 8.987, 15.413], [7.897, 8.513, 11.429], [7.133, 9.275, 17.808], [3.723, 5.011, 16.025], [0.371, 1.309, 18.672], [7.659, 7.033, 15.607], [2.58, 4.954, 11.264], [2.094, 0.156, 15.972], [8.652, 1.985, 15.834], [4.561, 10.121, 18.325]]}, "structure_after_r2SCAN": {"cell_angstrom": [10.5, 10.5, 29.0], "elements": "O O O Si O O Si Si O O O O O O Si O O Si Si O O O Si O O Si Si Si Si O O O Si Si O O O O O O O O O Si O Si O O O O O O Si Si Si O Si O Si O Si O O Si O Si Si O O O O O O O Hf O O O Hf O O O Hf O O O O Hf Hf Hf O Hf Hf Hf O Hf Hf O Hf O Hf Hf O O O Hf Hf O O O O O Hf O O O Hf O O O Hf Hf O Hf O Hf Hf O O O O O O O O O Hf O O O O O O O O O Zr O O Zr La O O La O La O O O O Zr O O Zr La O", "tags": "0010101110110011100001100000111101010111100011001100110001111111000011002121222112111212221121211121112122122111121222122221211111122211222212121111111111111111111111", "positions_angstrom": [[1.993, 1.491, 8.618], [4.124, 2.274, 7.221], [2.0, 0.075, 11.078], [9.264, 4.665, 5.697], [8.23, 0.329, 10.217], [5.684, 2.677, 5.19], [4.617, 9.676, 9.233], [3.645, 3.83, 10.929], [9.013, 2.858, 13.67], [8.797, 4.752, 7.252], [8.382, 10.084, 15.209], [0.965, 5.64, 9.171], [2.145, 7.383, 7.682], [10.11, 0.345, 8.374], [6.576, 4.89, 10.986], [9.274, 10.466, 12.629], [3.63, 3.569, 9.35], [0.971, 0.713, 7.611], [4.201, 2.12, 5.616], [4.209, 0.537, 5.254], [8.827, 8.846, 5.707], [3.162, 2.405, 11.604], [8.593, 0.812, 8.722], [0.707, 1.694, 6.328], [6.186, 9.282, 5.686], [2.077, 8.446, 6.449], [9.853, 7.606, 6.017], [4.667, 9.713, 6.074], [3.453, 0.831, 11.312], [5.314, 8.497, 12.239], [0.137, 5.953, 11.505], [7.081, 4.539, 9.442], [0.854, 7.152, 8.646], [8.363, 4.362, 13.65], [7.365, 2.613, 7.321], [5.163, 4.166, 11.324], [4.688, 10.034, 7.663], [3.354, 8.801, 9.764], [1.989, 8.178, 12.096], [0.823, 8.337, 9.778], [9.953, 8.313, 14.001], [10.065, 7.369, 7.643], [2.804, 2.816, 5.043], [7.881, 3.848, 8.238], [4.47, 0.589, 10.068], [5.393, 9.936, 13.017], [1.689, 9.894, 7.053], [1.978, 3.761, 7.32], [9.48, 5.529, 13.767], [6.31, 6.467, 10.89], [3.549, 8.567, 5.773], [7.71, 10.076, 7.71], [9.601, 9.876, 14.15], [1.002, 4.933, 10.638], [2.926, 2.761, 8.188], [8.186, 3.61, 5.024], [1.425, 3.113, 5.934], [5.91, 8.813, 9.68], [8.001, 10.173, 11.642], [0.36, 0.298, 14.588], [6.324, 8.044, 11.052], [5.574, 9.756, 14.568], [4.048, 0.269, 12.692], [2.027, 8.944, 10.694], [9.304, 6.249, 5.28], [7.235, 2.443, 5.698], [7.643, 9.903, 6.099], [7.726, 0.898, 5.408], [8.721, 2.486, 9.011], [1.468, 3.448, 14.293], [0.268, 4.088, 5.364], [0.856, 7.983, 5.465], [7.925, 4.874, 24.057], [9.113, 8.308, 20.394], [1.381, 3.121, 23.681], [7.543, 4.534, 12.221], [7.923, 1.374, 24.052], [-0.09, 10.122, 22.296], [9.296, 8.371, 22.582], [9.387, 10.092, 18.518], [0.334, 4.671, 16.827], [-0.092, 3.123, 22.294], [5.14, 8.288, 18.69], [3.955, 1.431, 20.44], [6.122, 3.492, 18.791], [2.633, 10.129, 22.098], [3.922, 8.366, 20.445], [1.382, 10.122, 23.683], [1.382, 6.62, 23.677], [6.633, 6.622, 23.685], [0.853, 3.434, 19.35], [2.715, 3.033, 19.978], [4.048, 8.374, 22.579], [7.795, 10.031, 19.837], [2.676, 8.374, 24.049], [6.652, 8.952, 15.993], [7.739, 6.767, 19.94], [6.567, 8.455, 20.258], [6.629, 3.121, 23.682], [1.444, 8.556, 20.152], [7.634, 2.933, 19.914], [10.115, 4.784, 18.665], [0.233, 1.373, 24.109], [1.571, 6.506, 14.72], [2.676, 4.871, 24.047], [9.296, 1.372, 22.582], [0.06, 8.353, 18.78], [5.485, 8.376, 24.109], [5.158, 3.121, 22.291], [7.521, 4.348, 15.091], [0.78, 6.226, 19.435], [2.949, 1.72, 15.83], [5.166, 1.668, 18.256], [2.634, 6.624, 22.093], [0.443, 1.865, 16.883], [5.16, 6.624, 22.295], [4.043, 1.371, 22.582], [0.235, 4.875, 24.107], [3.339, 7.155, 18.268], [7.884, 10.122, 22.098], [6.631, 10.122, 23.681], [9.294, 4.872, 22.582], [7.926, 8.372, 24.055], [2.053, 3.554, 16.094], [0.235, 8.369, 24.108], [2.578, 6.704, 20.033], [2.732, 10.183, 19.89], [3.455, 2.82, 18.147], [0.814, 7.758, 17.032], [6.6, 1.139, 19.682], [3.492, 4.894, 20.422], [7.882, 6.622, 22.099], [-0.09, 6.621, 22.287], [5.484, 4.872, 24.106], [9.047, 1.359, 20.426], [8.644, 4.845, 20.301], [4.047, 4.872, 22.577], [5.482, 1.371, 24.108], [2.629, 3.118, 22.094], [2.675, 1.374, 24.057], [8.9, 2.978, 18.321], [7.88, 3.126, 22.097], [5.004, 7.782, 16.587], [5.162, 10.123, 22.289], [6.339, 1.589, 16.701], [1.467, 1.251, 20.216], [0.695, 6.99, 13.052], [0.537, 3.424, 10.769], [6.179, 6.432, 18.747], [2.715, 7.282, 16.242], [9.597, 6.541, 15.826], [9.016, 6.666, 18.308], [1.431, 10.225, 18.187], [0.559, 2.202, 12.676], [6.664, 0.246, 12.356], [5.764, 5.393, 16.677], [2.741, 9.111, 15.575], [7.815, 8.562, 11.472], [6.823, 9.375, 17.954], [3.459, 5.109, 16.183], [0.041, 1.382, 18.822], [7.396, 7.195, 15.737], [2.572, 4.987, 11.258], [1.793, 0.244, 16.143], [8.393, 2.107, 15.928], [4.239, 10.205, 18.465]]}, "run_times": ["melt and quench of 2 cells with the learned potential PET-MAD, 64 runs (166 atoms): 2,901 to 5,282 s each on 4 vCPUs (AMD EPYC, Intel Xeon).", "r²SCAN relaxation, 128 runs (166 atoms): 140 to 1,942 s each on 16 vCPUs (AMD EPYC, Intel Xeon).", "HSE06 single point, 4 runs (166 atoms): 425 to 568 s each on 16 vCPUs (AMD EPYC)."]}